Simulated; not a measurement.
{"formula": "BeCdSi2As4", "space_group": "I-4", "property": "Bader charges", "method": {"name": "r²SCAN, with Bader's analysis of the density", "program": "our DFT code", "known_error": "In our tests on over 100 crystals, our DFT code's and VASP's mean charges of an element differed by 0.01 e in the median, and by about 0.3 e at most, in perchlorates, where our DFT code's match a calculation with all the electrons."}, "notes": ["Sites are numbered by element in the order of the structure's list, and are given only where an element's atoms differ by 0.05 e or more.", "A Bader charge is not an oxidation state: in a salt it's usually smaller, and in an alloy it also counts how the atoms share the space.", "Our own script averages the atoms' charges, and gives any maximum of the density on a bond between two like atoms of a non-metal or metalloid to those atoms.", "The remaining notes are on the crystal's structure and ground state.", "The gap in r²SCAN is typically 20 to 30% too narrow, by our tests."], "structure": {"cell": {"a": 5.594, "c": 10.926}, "sites": [["Be", "2a", 0, 0, 0], ["Cd", "2c", 0, 0.5, 0.25], ["Si", "2b", 0, 0, 0.5], ["Si", "2d", 0, 0.5, 0.75], ["As", "8g", 0.2263, 0.262, 0.8851]], "relaxed_in": "r²SCAN", "starting_structure": "a calculated one from the Open Quantum Materials Database"}, "values": {"mean_charges_e": {"Be": 1.57, "Cd": 0.52, "Si": 1.3, "As": -1.17}, "charges_of_unlike_sites_e": {"Si1": 1.21, "Si2": 1.39}, "mean_basin_volumes_Å3": {"Be": 2.9, "Cd": 21.4, "Si": 13.8, "As": 29.8}}, "ground_state": {"method": "r²SCAN", "program": "our DFT code", "energy_above_hull_meV_per_atom": 44, "magnetic_order": "none"}, "run_times": {"this_property": ["Our DFT code, r²SCAN single point with Bader charges (8 atoms, 245 k-points): 12 s on 4 vCPUs (AMD EPYC)."]}}